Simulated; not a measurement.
{"material": "amorphous SiO₂/largely crystalline HfO₂ with an oxide layer of 75% Lu and 25% W", "family": "dipole layers between amorphous silica and largely crystalline hafnia", "design": {"dopant": "W", "codopant": "Lu", "share": 75}, "added_cations_1e14_per_cm2": {"Lu": 5.44, "W": 1.81}, "method": "Learned potentials made this structure. NEP89 quenched the two films, and PET-MAD relaxed them, and then, with every mass set to 25 u, melted the middle of the stack at 5000 K, held it at 3200 K for 4.5 ps, cooled it to 1400 K in 9 ps and then to 100 K, and relaxed it. r²SCAN at 500 eV (PAW, Γ point, dipole correction) then relaxed it for up to 12 steps, towards 0.12 eV/Å. Atoms tagged 0 stayed where the potentials put them, and those tagged 2 moved as one body. The undoped stacks' and crystalline oxides' values were calculated beforehand in the DFT code, with the same PAW files. A threshold shift is the vacuum step of a blank, which is the same stack with a layer of HfO₂, less this stack's.", "check_against_measurements": "This method missed its check: for six elements, differences between mean shifts were 0.32 V off, where 0.25 was allowed and predicting no change gives 0.44. That supports a large change's direction, and not its size. The other quantities are unchecked. No measured shift was compared for Lu. No measured shift was compared for W.", "limits": "There is no silicon channel, gate metal or fixed charge, and the layer was put at the interface by hand. The potentials have no explicit long-range electrostatics. PET-MAD's energies favour large dipoles more than r²SCAN's do, so it probably exaggerates differences between layers. The slab's free faces can set its gap. The melt's height is fixed by an assumed volume for each oxide, which the added thickness mostly repeats.", "note": "This is one small glass. Its step scatters from glass to glass by 0.6 to 1.2 V, depending on the layer, so only the mean of many is a prediction. A state's shares are as the DFT code divides it among the atoms, and another division would give other shares.", "zero_of_the_shifts": "The blank only adds HfO₂ to HfO₂, which should shift nothing, yet its vacuum step lies 0.26 ± 0.05 V from that of the stack with no layer, for an unknown cause. So the zero of these shifts is unsure by about that much, and those from the blank were mostly more negative than the measured ones. This layer's mean shift is negative from the blank and positive from the stack with no layer, so the calculation doesn't show which way it moves a threshold.", "threshold_shift_of_all_cells_V": {"mean": -0.104, "standard_error": 0.07, "cells": 127, "mean_from_the_stack_with_no_layer": 0.164}, "r2SCAN": {"vacuum_step_hafnia_less_silica_eV": -1.487, "slab_gap_eV": 3.321, "highest_filled_state_shares": {"Si": 0.01, "O": 0.91, "Hf": 0.03, "W": 0.0, "Lu": 0.05}, "lowest_empty_state_shares": {"Si": 0.0, "O": 0.39, "Hf": 0.07, "W": 0.53, "Lu": 0.0}, "threshold_shift_V": -0.818, "largest_force_left_eV_per_angstrom": 0.229, "dopants": {"Lu": {"effective_coordination_number": 4.76, "oxygen_bond_angstrom": 2.207, "share_of_its_oxygens_on_Si": 0.48, "share_of_its_oxygens_on_Hf": 0.43}, "W": {"effective_coordination_number": 4.21, "oxygen_bond_angstrom": 1.811, "share_of_its_oxygens_on_Si": 0.11, "share_of_its_oxygens_on_Hf": 0.56}}, "Si_O_Si_bridges": 40, "oxygens_on_one_Si": 16, "O_O_bonds": 0}, "structure_from_the_learned_potentials": {"cell_angstrom": [10.5, 10.5, 30.0], "elements": "Si O Si Si Si O O Si O O Si O O O O O Si O Si O O O O Si O Si Si O O O O Si O O O Si Si Si O O O Si Si Si Si O Si O O O O O O Si O O Si O O O O O O O O O Si O O Si O O Hf Hf O O O O Hf O Hf O O O O O O O Hf O O O O Hf Hf O O O Hf Hf O O Hf Hf O O O Hf O O O O O O O Hf Hf O Hf O O O O O O O O Hf O Hf O Hf Hf O O Hf O Hf O Hf O Hf Hf O W O Lu O O O Lu O O O O O Lu O O Lu Lu Lu O O O W O", "tags": "00010100000110000111010101100011010000111011011010101100001101001110101121222121112211121121222212212221221122112221221111221112121121122122111111111111111111111111111", "positions_angstrom": [[4.517, 4.554, 6.416], [3.075, 4.313, 7.109], [4.161, 9.939, 6.433], [8.163, 6.026, 13.261], [8.043, 7.101, 6.498], [4.151, 0.694, 10.504], [4.951, 3.144, 5.759], [3.866, 0.668, 8.914], [1.1, 3.578, 8.776], [8.564, 9.489, 8.864], [5.426, 1.963, 6.776], [8.941, 10.066, 11.468], [0.997, 1.35, 12.927], [9.339, 2.092, 8.504], [1.422, 2.11, 6.668], [8.844, 5.83, 5.902], [1.598, 0.598, 7.249], [8.441, 7.446, 13.969], [4.543, 3.483, 12.826], [6.764, 0.558, 10.477], [9.036, 8.365, 6.56], [5.271, 7.33, 12.134], [6.899, 2.22, 7.342], [5.867, 1.152, 17.457], [2.257, 0.732, 8.728], [6.425, 7.076, 11.059], [7.875, 9.809, 10.333], [7.51, 6.721, 7.996], [4.508, 1.939, 8.13], [8.569, 0.456, 6.607], [1.056, 9.013, 12.316], [1.234, 7.391, 12.388], [5.689, 4.797, 7.522], [2.753, 7.137, 11.851], [2.621, 10.382, 6.213], [6.006, 6.187, 8.295], [9.541, 4.578, 6.617], [8.461, 1.982, 7.123], [5.122, 0.182, 12.748], [5.824, 6.144, 9.877], [5.819, 10.156, 18.169], [9.264, 9.726, 7.397], [4.008, 6.415, 12.578], [9.086, 7.843, 15.428], [1.624, 3.633, 7.223], [3.242, 2.42, 12.772], [1.694, 2.792, 13.192], [5.227, 0.574, 5.961], [8.017, 8.533, 16.461], [0.638, 4.596, 6.358], [1.207, 4.04, 12.293], [5.017, 7.252, 7.574], [2.329, 4.818, 19.565], [5.518, 1.026, 11.413], [9.304, 4.631, 8.251], [4.519, 5.859, 5.425], [5.155, 7.275, 5.948], [0.322, 10.137, 7.442], [0.307, 6.403, 11.406], [5.584, 2.606, 11.879], [6.736, 7.377, 5.564], [7.166, 5.261, 14.301], [4.384, 8.617, 5.526], [4.37, 9.854, 8.072], [7.591, 6.211, 11.786], [9.755, 3.891, 10.667], [10.424, 4.87, 11.785], [8.979, 3.137, 6.101], [6.974, 8.474, 10.548], [10.008, 3.449, 9.136], [4.194, 4.871, 12.051], [0.129, 1.291, 15.967], [3.745, 2.796, 23.055], [1.874, 6.616, 20.38], [8.988, 1.385, 22.57], [3.747, 1.424, 24.53], [1.998, 3.914, 22.753], [3.579, 2.646, 20.914], [0.246, 2.799, 23.051], [7.419, 2.758, 20.871], [5.776, 9.672, 20.155], [10.144, 9.045, 15.08], [5.493, 1.385, 22.569], [3.743, 6.684, 24.5], [4.83, 1.273, 16.252], [7.389, 1.219, 16.848], [0.764, 10.302, 20.305], [2.0, 9.17, 22.741], [7.098, 3.705, 19.133], [9.447, 0.213, 18.646], [7.245, 4.244, 24.574], [3.743, 7.293, 20.868], [3.742, 4.242, 24.575], [0.248, 8.054, 23.022], [5.493, 5.392, 24.139], [8.994, 3.911, 22.759], [6.85, 3.989, 17.023], [3.751, 9.48, 24.56], [8.998, 0.129, 24.147], [4.042, 5.314, 15.778], [5.493, 3.912, 22.763], [0.247, 4.244, 24.568], [7.248, 8.05, 23.026], [9.194, 0.169, 16.442], [0.244, 6.684, 24.493], [5.491, 6.639, 22.547], [5.588, 2.251, 18.663], [8.961, 6.798, 20.451], [5.502, 9.168, 22.744], [1.997, 6.644, 22.543], [3.568, 3.742, 17.058], [9.209, 8.078, 18.931], [7.242, 1.426, 24.531], [0.249, 9.481, 24.56], [0.247, 1.425, 24.52], [8.915, 1.394, 20.367], [3.749, 8.051, 23.023], [7.242, 6.684, 24.502], [0.469, 3.709, 19.176], [5.358, 9.096, 15.534], [2.294, 6.183, 16.234], [10.423, 5.47, 20.002], [8.989, 6.64, 22.544], [7.252, 9.481, 24.565], [5.397, 6.399, 16.666], [5.541, 7.9, 19.034], [0.234, 7.849, 20.951], [1.997, 5.392, 24.132], [3.921, 10.336, 20.431], [7.242, 2.798, 23.056], [5.227, 4.715, 19.604], [5.592, 6.496, 20.425], [8.995, 5.392, 24.134], [8.272, 0.123, 14.578], [1.664, 7.939, 18.904], [5.5, 0.13, 24.148], [2.001, 1.387, 22.568], [3.775, 3.465, 19.019], [8.998, 9.169, 22.742], [2.001, 0.13, 24.145], [7.523, 5.57, 19.805], [2.393, 1.037, 20.567], [6.074, 8.212, 17.01], [7.415, 0.107, 20.517], [0.194, 9.146, 18.996], [2.14, 2.063, 18.772], [2.782, 10.424, 12.765], [9.161, 3.717, 15.446], [1.739, 3.354, 14.701], [1.022, 6.898, 13.915], [9.92, 10.337, 13.234], [2.561, 9.871, 14.651], [0.654, 9.478, 17.285], [4.797, 3.87, 14.378], [9.443, 5.028, 13.097], [3.864, 6.491, 14.151], [1.978, 2.156, 16.495], [0.29, 2.444, 20.843], [9.842, 6.658, 16.159], [1.688, 8.22, 15.569], [6.111, 0.345, 14.677], [0.568, 5.086, 15.51], [0.759, 3.803, 17.248], [6.998, 2.384, 14.323], [9.017, 2.995, 18.927], [7.436, 3.735, 15.332], [7.121, 7.885, 20.963]]}, "structure_after_r2SCAN": {"cell_angstrom": [10.5, 10.5, 30.0], "elements": "Si O Si Si Si O O Si O O Si O O O O O Si O Si O O O O Si O Si Si O O O O Si O O O Si Si Si O O O Si Si Si Si O Si O O O O O O Si O O Si O O O O O O O O O Si O O Si O O Hf Hf O O O O Hf O Hf O O O O O O O Hf O O O O Hf Hf O O O Hf Hf O O Hf Hf O O O Hf O O O O O O O Hf Hf O Hf O O O O O O O O Hf O Hf O Hf Hf O O Hf O Hf O Hf O Hf Hf O W O Lu O O O Lu O O O O O Lu O O Lu Lu Lu O O O W O", "tags": "00010100000110000111010101100011010000111011011010101100001101001110101121222121112211121121222212212221221122112221221111221112121121122122111111111111111111111111111", "positions_angstrom": [[4.517, 4.554, 6.416], [3.075, 4.313, 7.109], [4.161, 9.939, 6.433], [8.322, 5.414, 13.19], [8.043, 7.101, 6.498], [4.255, 0.524, 10.467], [4.951, 3.144, 5.759], [3.866, 0.668, 8.914], [1.1, 3.578, 8.776], [8.564, 9.489, 8.864], [5.426, 1.963, 6.776], [9.179, 9.887, 11.523], [1.422, 0.585, 12.771], [9.339, 2.092, 8.504], [1.422, 2.11, 6.668], [8.844, 5.83, 5.902], [1.598, 0.598, 7.249], [8.548, 6.805, 13.964], [4.77, 3.076, 12.78], [6.879, 0.209, 10.518], [9.036, 8.365, 6.56], [5.627, 6.944, 12.365], [6.899, 2.22, 7.342], [6.068, 0.057, 17.396], [2.257, 0.732, 8.728], [6.678, 6.76, 11.141], [8.078, 9.579, 10.427], [7.51, 6.721, 7.996], [4.508, 1.939, 8.13], [8.569, 0.456, 6.607], [1.076, 8.336, 12.29], [1.491, 6.779, 12.394], [5.689, 4.797, 7.522], [3.122, 6.95, 12.062], [2.621, 10.382, 6.213], [6.006, 6.187, 8.295], [9.541, 4.578, 6.617], [8.461, 1.982, 7.123], [5.231, -0.317, 12.638], [5.871, 6.101, 9.892], [5.942, 9.076, 18.113], [9.264, 9.726, 7.397], [4.328, 6.055, 12.777], [9.273, 6.922, 15.439], [1.624, 3.633, 7.223], [3.504, 2.063, 12.59], [1.967, 2.073, 13.071], [5.227, 0.574, 5.961], [8.239, 7.642, 16.504], [0.638, 4.596, 6.358], [1.271, 3.272, 12.256], [5.017, 7.252, 7.574], [2.684, 3.615, 19.473], [5.627, 0.677, 11.405], [9.304, 4.631, 8.251], [4.519, 5.859, 5.425], [5.155, 7.275, 5.948], [0.322, 10.137, 7.442], [0.803, 5.739, 11.327], [5.853, 2.229, 11.887], [6.736, 7.377, 5.564], [7.363, 4.468, 14.104], [4.384, 8.617, 5.526], [4.37, 9.854, 8.072], [7.775, 5.695, 11.705], [9.751, 3.627, 10.686], [10.665, 4.328, 11.812], [8.979, 3.137, 6.101], [7.334, 8.15, 10.743], [10.008, 3.449, 9.136], [4.463, 4.55, 12.142], [0.336, 0.228, 15.632], [4.176, 1.51, 22.917], [2.292, 5.391, 20.283], [9.419, 0.099, 22.431], [4.178, 0.138, 24.391], [2.429, 2.628, 22.614], [3.968, 1.452, 20.765], [0.677, 1.514, 22.912], [7.837, 1.526, 20.736], [6.098, 8.532, 20.115], [10.43, 8.069, 15.29], [5.924, 0.1, 22.431], [4.174, 5.398, 24.362], [5.031, 0.249, 16.199], [7.609, 0.148, 16.897], [1.132, 9.092, 20.211], [2.431, 7.885, 22.603], [7.497, 2.52, 19.023], [9.901, -0.977, 18.439], [7.676, 2.958, 24.435], [4.171, 6.086, 20.758], [4.173, 2.956, 24.437], [0.68, 6.768, 22.883], [5.924, 4.106, 24.001], [9.425, 2.625, 22.62], [7.245, 3.039, 16.922], [4.182, 8.194, 24.421], [9.429, -1.156, 24.009], [4.158, 4.441, 15.821], [5.924, 2.626, 22.625], [0.678, 2.958, 24.43], [7.679, 6.765, 22.887], [9.359, -0.78, 16.371], [0.676, 5.398, 24.355], [5.922, 5.353, 22.409], [5.893, 1.163, 18.59], [9.399, 5.666, 20.256], [5.934, 7.883, 22.606], [2.429, 5.358, 22.405], [3.838, 2.766, 16.95], [9.848, 6.868, 18.668], [7.674, 0.14, 24.392], [0.681, 8.196, 24.421], [0.678, 0.139, 24.382], [9.33, 0.148, 20.196], [4.18, 6.766, 22.884], [7.674, 5.398, 24.363], [0.835, 2.522, 19.052], [5.594, 8.129, 15.441], [2.379, 5.248, 16.227], [10.806, 4.273, 19.864], [9.42, 5.354, 22.406], [7.683, 8.195, 24.426], [5.554, 5.449, 16.692], [5.975, 6.81, 18.992], [0.667, 6.614, 20.838], [2.428, 4.106, 23.994], [4.232, 9.156, 20.372], [7.674, 1.512, 22.918], [5.611, 3.572, 19.462], [6.039, 5.315, 20.288], [9.426, 4.106, 23.996], [8.432, -0.825, 14.535], [2.161, 6.721, 18.819], [5.931, -1.156, 24.01], [2.432, 0.102, 22.429], [4.14, 2.338, 18.873], [9.429, 7.883, 22.604], [2.432, -1.156, 24.007], [7.952, 4.366, 19.691], [2.744, -0.094, 20.404], [6.298, 7.263, 16.946], [7.804, -1.098, 20.301], [0.793, 7.996, 18.798], [2.489, 0.937, 18.589], [3.003, 9.534, 12.57], [9.343, 2.745, 15.108], [1.976, 2.486, 14.63], [1.296, 6.173, 13.862], [10.211, 9.705, 13.337], [2.829, 9.178, 14.51], [1.569, 8.578, 17.293], [5.039, 3.294, 14.355], [9.702, 4.568, 13.087], [4.021, 5.997, 14.337], [2.242, 1.039, 16.271], [0.714, 1.208, 20.704], [9.707, 5.498, 15.975], [2.22, 7.36, 15.428], [6.278, -0.598, 14.546], [0.701, 4.101, 15.532], [0.99, 2.675, 17.114], [7.031, 1.51, 14.375], [9.398, 1.751, 18.792], [7.62, 2.938, 15.167], [7.599, 6.667, 20.834]]}, "run_times": ["melt and quench of 2 cells with the learned potential PET-MAD, 64 runs (167 atoms): 3,317 to 6,830 s each on 4 vCPUs (AMD EPYC).", "r²SCAN relaxation, 128 runs (167 atoms): 148 to 882 s each on 16 vCPUs (AMD EPYC, Intel Xeon).", "HSE06 single point, 4 runs (167 atoms): 535 to 853 s each on 16 vCPUs (AMD EPYC, Intel Xeon)."]}